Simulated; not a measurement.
{"formula": "C8N4S3", "space_group": "P2_1/c", "property": "electric field gradients and quadrupole couplings", "method": {"name": "r²SCAN+rVV10", "program": "dft", "known_error": "In our tests on 74 crystals, 83 quadrupole couplings of various elements lay typically 10% from the measured ones, and within 25% four times in five, though small ones can be far off."}, "notes": ["The gradients are for atoms at rest. Vzz is the tensor's principal value of largest size. A coupling is the size of eQVzz/h, for the isotope's tabulated quadrupole moment Q (Stone, IAEA, INDC(NDS)-0833, 2021). A site's number counts its element's sites in the structure's order."], "caution": "Some of these results are doubtful; see the notes after them.", "values": {"sites": {"C1": {"Vzz_1e21_V_per_m2": -3.17, "asymmetry": 0.02}, "C2": {"Vzz_1e21_V_per_m2": 0.91, "asymmetry": 0.73}, "C3": {"Vzz_1e21_V_per_m2": -1.37, "asymmetry": 0.28}, "C4": {"Vzz_1e21_V_per_m2": -1.1, "asymmetry": 0.3}, "C5": {"Vzz_1e21_V_per_m2": -3.05, "asymmetry": 0.08}, "C6": {"Vzz_1e21_V_per_m2": -1.02, "asymmetry": 0.91}, "C7": {"Vzz_1e21_V_per_m2": -1.08, "asymmetry": 0.91}, "C8": {"Vzz_1e21_V_per_m2": -3.09, "asymmetry": 0.04}, "N1": {"Vzz_1e21_V_per_m2": -8.09, "asymmetry": 0.2, "Vzz_axis": "towards a neighbouring C", "isotope": "14N", "quadrupole_coupling_size_MHz": 4.0, "highest_NQR_line_MHz": 3.2}, "N2": {"Vzz_1e21_V_per_m2": -7.94, "asymmetry": 0.46, "Vzz_axis": "at 43° to its shortest bond (to C)", "isotope": "14N", "quadrupole_coupling_size_MHz": 3.92, "highest_NQR_line_MHz": 3.4}, "N3": {"Vzz_1e21_V_per_m2": -8.46, "asymmetry": 0.13, "Vzz_axis": "towards a neighbouring C", "isotope": "14N", "quadrupole_coupling_size_MHz": 4.18, "highest_NQR_line_MHz": 3.27}, "N4": {"Vzz_1e21_V_per_m2": -8.4, "asymmetry": 0.15, "Vzz_axis": "towards a neighbouring C", "isotope": "14N", "quadrupole_coupling_size_MHz": 4.15, "highest_NQR_line_MHz": 3.27}, "S1": {"Vzz_1e21_V_per_m2": 21.2, "asymmetry": 0.56, "isotope": "33S", "quadrupole_coupling_size_MHz": 35.6, "highest_NQR_line_MHz": 18.7}, "S2": {"Vzz_1e21_V_per_m2": -24.3, "asymmetry": 0.78, "isotope": "33S", "quadrupole_coupling_size_MHz": 40.8, "highest_NQR_line_MHz": 22.4}, "S3": {"Vzz_1e21_V_per_m2": -24.2, "asymmetry": 0.77, "isotope": "33S", "quadrupole_coupling_size_MHz": 40.6, "highest_NQR_line_MHz": 22.2}}}, "structure": {"cell": {"a": 11.836, "b": 6.652, "c": 14.068, "beta": 123.62}, "sites": [["C", "4e", 0.0236, 0.0495, 0.3918], ["C", "4e", 0.0991, 0.614, 0.8933], ["C", "4e", 0.2018, 0.6107, 0.8742], ["C", "4e", 0.246, 0.6907, 0.3769], ["C", "4e", 0.2907, 0.1478, 0.1766], ["C", "4e", 0.3087, 0.0085, 0.2598], ["C", "4e", 0.3531, 0.6813, 0.7623], ["C", "4e", 0.3859, 0.7379, 0.6836], ["N", "4e", 0.0417, 0.6835, 0.1126], ["N", "4e", 0.1852, 0.5465, 0.3958], ["N", "4e", 0.2767, 0.2348, 0.61], ["N", "4e", 0.4189, 0.716, 0.123], ["S", "4e", 0.0728, 0.8594, 0.9162], ["S", "4e", 0.2707, 0.1045, 0.3554], ["S", "4e", 0.378, 0.63, 0.3593]], "relaxed_in": "r²SCAN+rVV10", "starting_structure": "a measured one from the Crystallography Open Database"}, "ground_state": {"method": "r²SCAN+rVV10", "program": "dft", "energy_above_hull_meV_per_atom": 485, "magnetic_order": "none"}, "notes_on_the_results": {"notes": ["By Löwdin's projections, N1's p orbital along the axis of Vzz holds 1.49 electrons, and the two across it 1.10 each on average; N3's p orbital along the axis of Vzz holds 1.50 electrons, and the two across it 1.08 each on average; N4's p orbital along the axis of Vzz holds 1.49 electrons, and the two across it 1.09 each on average. These counts move charge from anions to cations, so they compare only between sites with like neighbours, and to about 0.03 electron. In our tests such counts followed large changes of a gradient, but not always those of about 10%.", "Where the asymmetry is near 1, Vzz's sign and axis say little.", "The remaining notes are on the crystal's structure and ground state.", "In our tests on crystals of molecules, so narrow a gap in r²SCAN+rVV10 was typically 25 to 40% narrower than HSE06's, which may itself be too narrow."]}, "run_times": {"this_property": ["r²SCAN+rVV10 single point with electric field gradients (60 atoms, 50 k-points): 41 s on 16 vCPUs (Intel Xeon).", "r²SCAN+rVV10 single point (60 atoms, 50 k-points): 33 s on 16 vCPUs (AMD EPYC).", "Together these used 20 vCPU-minutes."]}}